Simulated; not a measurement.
{"formula": "CsTlMnBr4", "space_group": "P2_1/m", "property": "band gap", "method": {"name": "HSE06, without phonons or spin–orbit coupling, but for the values that name the coupling", "program": "dft", "known_error": "In our tests on 44 magnetic insulators of 3d metals, HSE06 missed the measured gap, mostly an edge of absorption, by 0.7 eV on average, and was usually too wide."}, "notes": ["HSE06's band edges were sought on its k-mesh, at points where the ground state's bands lie at or near their edges, and where its own levels pointed to a narrower gap. So a place that symmetry doesn't fix is usually taken from those bands, and is only rough.", "Excitations within a partly filled d shell can absorb light far below this gap.", "That is with the moments along c, and is only an estimate, since a magnet's band edges may be other states in the two methods.", "Coordinates of k are in the reciprocal axes of the conventional cell.", "The remaining notes are on the crystal's structure and ground state.", "r²SCAN+U+rVV10 can choose the wrong magnetic order, or give one to a crystal that really has none."], "values": {"band_gap_eV": 4.35, "gap_type": "indirect", "valence_top_at": "Γ", "conduction_bottom_at": "near k = (0.5, 0.3, 0)", "least_direct_gap_eV": 4.46, "least_direct_gap_at": "near k = (0.5, 0.29, −0.04)", "band_gap_with_spin_orbit_eV": 3.97, "sizes_of_the_largest_moments_within_atomic_spheres_μB": {"Mn": 4.38}}, "structure": {"cell": {"a": 6.689, "b": 7.555, "c": 10.518, "beta": 113.39}, "sites": [["Cs", "2e", 0.1831, 0.25, 0.4119], ["Tl", "2e", 0.3188, 0.25, 0.9743], ["Mn", "2e", 0.6823, 0.25, 0.7939], ["Br", "2e", 0.8903, 0.25, 0.0513], ["Br", "2e", 0.8933, 0.25, 0.6466], ["Br", "4f", 0.4397, 0.5148, 0.7358]], "relaxed_in": "r²SCAN+U+rVV10 (U = 1.7 eV on Mn)", "starting_structure": "a calculated one from the Alexandria database"}, "ground_state": {"method": "r²SCAN+U+rVV10", "program": "dft", "energy_above_hull_meV_per_atom": 45, "band_gap_eV": 3.72, "band_gap_with_spin_orbit_eV": 3.34, "magnetic_order": "antiferromagnetic"}, "notes_on_the_results": {"notes": ["The gap with spin–orbit coupling is HSE06's, less the 0.38 eV that the coupling takes from the gap in r²SCAN+U+rVV10 on this structure."]}, "run_times": {"this_property": ["HSE06 single point with band energies (14 atoms, 12 k-points, bands at 9 k-points, spin-polarised): 39 s on 16 vCPUs (AMD EPYC)."]}}